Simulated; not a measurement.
{"formula": "BaAl2(P2O7)2", "space_group": "P-1", "property": "quasiparticle band gap", "method": {"name": "G₀W₀ from r²SCAN, without phonons or spin–orbit coupling, but for the values that name the coupling", "program": "dft", "known_error": "In our tests on 11 crystals to which it gave over 7 eV, G₀W₀ from r²SCAN missed the measured band gap by 0.45 eV on average and by up to 0.9, and was too wide in all five oxides and too narrow in three of four fluorides."}, "notes": ["For the gap with spin–orbit coupling, each band edge is moved as the coupling moves it in r²SCAN.", "Excitons absorb light below this gap: by some tens of meV in a covalent semiconductor, by up to several tenths of an eV in an oxide, and by 1 to 4 eV where molecular ions or separate groups, such as NO₂⁻ or VO₄³⁻, hold them.", "The DFT code gives the quasiparticle levels, and our own scripts extrapolate them in plane waves and k-points and interpolate them onto a denser mesh of k-points.", "Coordinates of k are in the reciprocal axes of the conventional cell."], "values": {"band_gap_eV": 9.12, "gap_type": "indirect, but nearly direct", "valence_top_at": "zone-boundary point k = (0, 0.5, −0.5)", "conduction_bottom_at": "Γ", "least_direct_gap_eV": 9.2, "least_direct_gap_at": "Γ", "numerical_error_eV": 0.11, "quasiparticle_weight_at_valence_top": 0.82, "quasiparticle_weight_at_conduction_bottom": 0.88, "gap_between_the_same_states_in_r²SCAN_eV": 6.34, "gap_between_the_same_states_with_bare_exchange_eV": 15.9, "band_gap_with_spin_orbit_eV": 9.12, "least_direct_gap_with_spin_orbit_eV": 9.21}, "structure": {"cell": {"a": 6.041, "b": 6.088, "c": 7.778, "alpha": 96.59, "beta": 102.3, "gamma": 104.67}, "sites": [["Ba", "1a", 0, 0, 0], ["Al", "2i", 0.3775, 0.6907, 0.2293], ["P", "2i", 0.1808, 0.4648, 0.8073], ["P", "2i", 0.4881, 0.2444, 0.3372], ["O", "2i", 0.0747, 0.6762, 0.2627], ["O", "2i", 0.2259, 0.6382, 0.9772], ["O", "2i", 0.2464, 0.6144, 0.6593], ["O", "2i", 0.3238, 0.3692, 0.2371], ["O", "2i", 0.3328, 0.3001, 0.8288], ["O", "2i", 0.4293, 0.0077, 0.2225], ["O", "2i", 0.4789, 0.2409, 0.5271]], "relaxed_in": "r²SCAN", "starting_structure": "a guess, made by putting other elements into another crystal's structure, and relaxing or resizing it with learned potentials"}, "ground_state": {"method": "r²SCAN", "program": "dft", "energy_above_hull_meV_per_atom": 0, "band_gap_eV": 6.34, "magnetic_order": "none"}, "notes_on_the_results": {"notes": ["On 24 k-points, with the screening and the empty bands cut off at 100 eV, G₀W₀'s gap is an unconverged 8.44 eV. Extrapolating the mesh, from 12 and 24 points, changes that by −0.01 eV. Extrapolating the basis, by runs with harder PAW files and cutoffs of up to 260 eV on a coarser mesh, and by a remainder that is fitted to higher cutoffs in small cells, changes it by +0.69 eV. The numerical error is about ±0.11 eV, mostly from the basis.", "Leaving out phonons usually makes so wide a gap wider than the real one, but G₀W₀ itself can fall short here, and the two errors then partly cancel: against measured gaps with the phonons' narrowing removed, G₀W₀ from r²SCAN was 0.3 eV too narrow in MgO and 0.9 in LiF.", "Spin–orbit coupling changes r²SCAN's gap by under 0.02 eV."]}, "run_times": {"this_property": ["G₀W₀@r²SCAN quasiparticle energies with their ground state, 3 runs (21 atoms): from 33 s (4 k-points, 664 bands, 100 eV screening cutoff) to 42 s (4 k-points, 718 bands, 105 eV screening cutoff) on 4 vCPUs, summing to 1.9 min.", "G₀W₀@r²SCAN quasiparticle energies with their ground state, 3 runs (21 atoms): from 22 s (4 k-points, 1,349 bands, 165 eV screening cutoff) to 67 s (4 k-points, 2,601 bands, 260 eV screening cutoff) on 16 vCPUs (AMD EPYC), summing to 1.9 min.", "r²SCAN single point with band energies (21 atoms, 45 k-points, bands at 14 k-points): 6 s on 16 vCPUs (AMD EPYC).", "r²SCAN+SOC single point with band energies (21 atoms, 45 k-points, with a search for the band edges over many further k-points): 20 s on 16 vCPUs (AMD EPYC).", "Together these used 44 vCPU-minutes."]}}